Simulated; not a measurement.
{"formula": "TiV4Al", "space_group": "Cmmm", "property": "altermagnetism and spin splitting", "method": {"name": "r²SCAN", "program": "dft", "known_error": "Its classing of a given order agreed with a second analysis for all 137 antiferromagnets in our tests, so it is as sure as the calculated order and structure."}, "notes": ["The remaining notes are on the crystal's structure and ground state.", "r²SCAN can give a metal moments that are too large, or that the real one lacks, and can choose the wrong order.", "r²SCAN's large moments on V made several metals' volumes over 5% too large in our tests."], "structure": {"cell": {"a": 4.37, "b": 9.288, "c": 4.376}, "sites": [["Ti", "2a", 0, 0, 0], ["V", "4i", 0, 0.3176, 0], ["V", "4j", 0, 0.1729, 0.5], ["Al", "2c", 0.5, 0, 0.5]], "relaxed_in": "r²SCAN", "starting_structure": "a calculated one from the Alexandria database"}, "values": {"is_altermagnet": false, "largest_spin_moment_within_a_sphere_μB": 1.55}, "ground_state": {"method": "r²SCAN", "program": "dft", "energy_above_hull_meV_per_atom": 62, "magnetic_order": "antiferromagnetic"}, "notes_on_the_results": {"notes": ["In the calculated order, spins are parallel out to 2.52 Å, and opposed in all of the V1–V2 pairs at 2.57 Å and in none of the V2–V2 pairs at 2.61 Å. An element's sites are numbered as they come in the structure. The real crystal's pattern can be another.", "It isn't an altermagnet, since a translation takes one spin's atoms to the other's, which makes the two spins' bands the same at every k-point. None of the orders that were searched is one."]}}